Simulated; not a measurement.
{"formula": "Ca2Cu2Zn15", "space_group": "R-3m", "property": "Bader charges", "method": {"name": "r²SCAN, with Bader's analysis of the density", "program": "our DFT code", "known_error": "In our tests on over 100 crystals, our DFT code's and VASP's mean charges of an element differed by 0.01 e in the median, and by about 0.3 e at most, in perchlorates, where our DFT code's match a calculation with all the electrons."}, "notes": ["Sites are numbered by element in the order of the structure's list, and are given only where an element's atoms differ by 0.05 e or more.", "A Bader charge is not an oxidation state: in a salt it's usually smaller, and in an alloy it also counts how the atoms share the space.", "Our own script averages the atoms' charges, and gives any maximum of the density on a bond between two like atoms of a non-metal or metalloid to those atoms.", "Electrons between the atoms, as in an electride, count as an atom's unless the density has a maximum there."], "values": {"mean_charges_e": {"Ca": 1.36, "Cu": -0.2, "Zn": -0.16}, "charges_of_unlike_sites_e": {"Zn1": -0.12, "Zn2": -0.13, "Zn3": -0.2}, "mean_basin_volumes_Å3": {"Ca": 13.8, "Cu": 15.0, "Zn": 15.8}}, "structure": {"cell": {"a": 8.891, "c": 12.903}, "sites": [["Ca", "6c", 0, 0, 0.3384], ["Cu", "6c", 0, 0, 0.0996], ["Zn", "9d", 0.5, 0, 0.5], ["Zn", "18f", 0.2896, 0, 0], ["Zn", "18h", 0.1655, 0.8345, 0.4873]], "relaxed_in": "r²SCAN", "starting_structure": "a calculated one from the Alexandria database"}, "ground_state": {"method": "r²SCAN", "program": "our DFT code", "energy_above_hull_meV_per_atom": 35, "magnetic_order": "none"}, "run_times": {"this_property": ["Our DFT code, r²SCAN single point with Bader charges (19 atoms, 400 k-points): 25 s on 16 vCPUs (AMD EPYC)."]}}